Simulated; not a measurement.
{"formula": "Tc4Si7", "space_group": "P-4c2", "property": "electric field gradients and quadrupole couplings", "method": {"name": "r²SCAN", "program": "dft", "known_error": "In our tests on 74 crystals, 83 quadrupole couplings of various elements lay typically 10% from the measured ones, and within 25% four times in five, though small ones can be far off."}, "notes": ["The gradients are for atoms at rest. Vzz is the tensor's principal value of largest size. A coupling is the size of eQVzz/h, for the isotope's tabulated quadrupole moment Q (Stone, IAEA, INDC(NDS)-0833, 2021). A site's number counts its element's sites in the structure's order.", "The remaining notes are on the crystal's structure and ground state.", "The crystal lies 13 meV per atom above another structure of this formula, one built by analogy with a form of Re₄Si₇, in space group Cm.", "A real form can lie above another if it is made at high pressure or temperature. DFT can also misrank two forms, as r²SCAN puts rutile above anatase, and hcp Co above bcc.", "In an intermetallic compound, boride, carbide or silicide of a transition metal, the gap in r²SCAN can be too wide as well as too narrow."], "caution": "Some of these results are doubtful; see the notes after them.", "structure": {"cell": {"a": 5.74, "c": 18.032}, "sites": [["Tc", "2a", 0, 0, 0.25], ["Tc", "2c", 0, 0, 0], ["Tc", "4h", 0.5, 0.5, 0.1306], ["Tc", "4i", 0, 0.5, 0.0647], ["Tc", "4i", 0, 0.5, 0.3077], ["Si", "4e", 0.3408, 0.3408, 0.25], ["Si", "8j", 0.1517, 0.1903, 0.3845], ["Si", "8j", 0.1535, 0.3298, 0.6839], ["Si", "8j", 0.2246, 0.3482, 0.959]], "relaxed_in": "r²SCAN", "starting_structure": "a calculated one from the Materials Project"}, "values": {"sites": {"Tc1": {"Vzz_1e21_V_per_m2": -4.64, "asymmetry": 0.21, "Vzz_axis": "at right angles to c", "isotope": "99Tc", "quadrupole_coupling_size_MHz": 14.5, "highest_NQR_line_MHz": 2.4}, "Tc2": {"Vzz_1e21_V_per_m2": -3.94, "asymmetry": 0.0, "Vzz_axis": "along c", "isotope": "99Tc", "quadrupole_coupling_size_MHz": 12.3, "highest_NQR_line_MHz": 2.05}, "Tc3": {"Vzz_1e21_V_per_m2": 5.02, "asymmetry": 0.75, "Vzz_axis": "at right angles to c", "isotope": "99Tc", "quadrupole_coupling_size_MHz": 15.6, "highest_NQR_line_MHz": 2.48}, "Tc4": {"Vzz_1e21_V_per_m2": -4.68, "asymmetry": 0.5, "Vzz_axis": "along c", "isotope": "99Tc", "quadrupole_coupling_size_MHz": 14.6, "highest_NQR_line_MHz": 2.39}, "Tc5": {"Vzz_1e21_V_per_m2": 3.98, "asymmetry": 0.8, "Vzz_axis": "at right angles to c", "isotope": "99Tc", "quadrupole_coupling_size_MHz": 12.4, "highest_NQR_line_MHz": 1.96}, "Si1": {"Vzz_1e21_V_per_m2": -4.26, "asymmetry": 0.18}, "Si2": {"Vzz_1e21_V_per_m2": -5.3, "asymmetry": 0.9}, "Si3": {"Vzz_1e21_V_per_m2": -4.42, "asymmetry": 0.43}, "Si4": {"Vzz_1e21_V_per_m2": 7.83, "asymmetry": 0.68}}}, "ground_state": {"method": "r²SCAN", "program": "dft", "energy_above_hull_meV_per_atom": 13, "magnetic_order": "none"}, "notes_on_the_results": {"notes": ["By Löwdin's projections, Tc1's d orbitals hold 6.48 electrons, and dxy + dx²−y² − (dxz + dyz)/2 − dz² is −0.07, with z along the axis of Vzz; Tc3's d orbitals hold 6.49 electrons, and dxy + dx²−y² − (dxz + dyz)/2 − dz² is +0.03, with z along the axis of Vzz; Tc4's d orbitals hold 6.47 electrons, and dxy + dx²−y² − (dxz + dyz)/2 − dz² is +0.01, with z along the axis of Vzz. These counts move charge from anions to cations, so they compare only between sites with like neighbours, and to about 0.03 electron. A positive imbalance makes Vzz more positive, but uneven p orbitals, which aren't counted, often outweigh it.", "Where the asymmetry is near 1, Vzz's sign and axis say little."]}, "run_times": {"this_property": ["r²SCAN single point with electric field gradients (44 atoms, 64 k-points): 26 s on 16 vCPUs (AMD EPYC).", "r²SCAN single point (44 atoms, 64 k-points): 35 s on 16 vCPUs (AMD EPYC).", "Together these used 16 vCPU-minutes."]}}